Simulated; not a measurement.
{"formula": "MgZnGe2O6", "space_group": "C2/c", "property": "refractive index and optical absorption", "method": {"name": "r²SCAN by independent particles, moved to HSE06's gap, without excitons, local fields, phonons or spin–orbit coupling", "program": "dft", "known_error": "In our tests on 54 crystals with direct gaps over 1.2 eV, it missed the refractive index measured below the gap by 3% on average, while Abbe numbers were about a quarter too high, and absorption near the edge was often only half the measured."}, "notes": ["The remaining notes are on the crystal's structure and ground state.", "The gap in r²SCAN is typically 20 to 30% too narrow, by our tests."], "structure": {"cell": {"a": 9.701, "b": 9.017, "c": 5.175, "beta": 102.51}, "sites": [["Mg", "4e", 0, 0.0931, 0.25], ["Zn", "4e", 0, 0.7343, 0.25], ["Ge", "8f", 0.1998, 0.4067, 0.2802], ["O", "8f", 0.1164, 0.0873, 0.6323], ["O", "8f", 0.1168, 0.2551, 0.1152], ["O", "8f", 0.1401, 0.4327, 0.5823]], "relaxed_in": "r²SCAN", "starting_structure": "a calculated one from the Alexandria database"}, "values": {"refractive_index_at_long_wavelengths": 1.8, "electronic_permittivity": 3.24, "refractive_index_at_589_nm": 1.83, "refractive_index_at_589_nm_by_polarisation": {"at 32° from a": 1.82, "along b": 1.82, "at 44° from c": 1.84}, "birefringence_at_long_wavelengths": 0.027, "birefringence_at_589_nm": 0.026, "abbe_number": 44, "onset_of_direct_absorption_at_1_per_μm_eV": 4.64, "onset_above_band_gap_eV": 0.25, "onset_of_direct_absorption_at_10_per_μm_eV": 5.57, "direct_absorption_at_589_nm_per_μm": 0, "efficiency_of_an_ideal_solar_cell_0.5_μm_thick_by_direct_absorption_percent": 0.0}, "ground_state": {"method": "r²SCAN", "program": "dft", "energy_above_hull_meV_per_atom": 20, "magnetic_order": "none"}, "notes_on_the_results": {"notes": ["Every transition is moved up by 1.15 eV, which makes the least direct gap 4.56 eV, as in HSE06. The band gap in HSE06 is 4.39 eV, and without phonons nothing is absorbed between the two.", "The transition across r²SCAN's least direct gap, at Γ, is allowed: its Kane energy 2|p|²/m is 1.58 eV, as a mean over polarisations.", "Some polarisation reaches 1 per μm at 4.57 eV, and at 5.03 eV all of them do, a spread of 0.46 eV. The first polarisation lies at 20° from a and the last at 37° from c, 86° apart.", "Up to 12 eV, the mean ε₂, smoothed, has a peak of 3.5 at 10.8 eV.", "The onsets share the error of HSE06's gap. In our tests on crystals other than halides to which it gave 4 to 6 eV, HSE06 missed 14 measured band gaps by 0.4 eV on average, nearly always too narrow, and 28 edges of absorption by as much, either way."]}, "run_times": {"this_property": ["HSE06 single point with band energies (20 atoms, 24 k-points, bands at 3 k-points): 18 s on 16 vCPUs (AMD EPYC).", "r²SCAN single point with independent-particle optics, 2 runs (20 atoms, 75 k-points): 24 s (1 k-point for the optics, 30 empty bands) and 8.4 min (52 empty bands) on 4 vCPUs (AMD EPYC).", "Together these used 40 vCPU-minutes."]}}